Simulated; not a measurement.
{"material": "amorphous Ge₈₇Si₁₃ oxide", "family": "optical oxide films and glasses", "design": {"base": "Ge", "second": "Si", "second_percent": 13, "third": null, "third_percent": 0, "fourth": null, "fourth_percent": 0}, "nominal_atomic_percent": {"Ge": 29.0, "O": 66.67, "Si": 4.33}, "method": "One cell of this glass, which learned potentials quenched from the melt and DFT then relaxed. One cell's values scatter about the glass's. Springs kept the hot anions from pairing. So fast a quench leaves more disorder than a real glass has, and the composition may really crystallise or unmix. VASP then calculated the cells in r²SCAN+rVV10 at one k-point, without spin. A cell counts as relaxed if no force is over 0.15 eV/Å. A learned potential proposes how the ions follow a strain or a field, and directions in which it slides are pinned. That can leave one cell's modulus a fifth too high. The moduli are Voigt's averages, an upper bound. Neighbours are counted within 1.32 times the cation's usual distance to its three nearest anions, and their means are over the cations. The mean bond length averages each kind of bond's median. The formation energy is from the elements' crystals and molecules, whose runs had their own cutoff and k-meshes, with no correction. The electrons' responses are plain r²SCAN's. The spectrum is of independent electrons on a finer mesh, with the empty bands raised by HSE06's shift. Tauc's line is fitted where α is 30,000 to 200,000 per cm, and no gap is given where it ends well below the cells' lowest transitions. The index is at 633 nm, from ε∞ in a finite field, with that spectrum's dispersion.", "check_against_measurements": {"summary": "Against measurements on dense films and bulk glasses of oxides and oxynitrides, this method's mean error, and its root-mean-square error in a change, were: density 1% low and 5% (45 cases); Young's modulus 18% low and 21% (29 cases); index 1% high and 3% (34 cases); dielectric constant κ 3% low and 37% (76 cases); Tauc gap 13% low and 23% (31 cases, and 1 with no value). Over amorphous materials of all sorts, they were 1% high and 2% for 50 bond lengths, and 1% high and 13% for 53 coordination numbers. No formation energy or thermal conductivity was compared.", "properties": {"density": {"bar": "met", "least_change_taken_as_resolved": "12%"}, "Young's modulus": {"bar": "missed, with an error in a change of 21% (23% among films), against a bar of 11% and 64% for predicting no change", "least_change_taken_as_resolved": "26%"}, "refractive index": {"bar": "missed, with an error in a change of 4.1% among films, against a bar of 3.5% and 19% for predicting no change", "least_change_taken_as_resolved": "7%"}, "dielectric constant κ": {"bar": "missed, with an error in a change of 37% (45% among films), against a bar of 15% and 90% for predicting no change", "least_change_taken_as_resolved": "57%"}, "Tauc gap": {"bar": "missed, with an error in a change of 23%, against a bar of 9% and 39% for predicting no change", "least_change_taken_as_resolved": "26%"}, "mean bond length": {"bar": "missed, with an error in a change of 2.7% among films, against a bar of 2% and 22% for predicting no change", "least_change_taken_as_resolved": "4%"}, "mean coordination number": {"bar": "missed, with an error in a change of 13% (15% among films), against a bar of 10% and 69% for predicting no change", "least_change_taken_as_resolved": "17%"}}}, "atoms_in_the_cell": {"Ge": 29, "O": 68, "Si": 5}, "density_g_per_cm3": 3.422, "youngs_modulus_gpa": 39.403, "mean_coordination": 4.029, "mean_bond_length_angstrom": 1.735, "formation_energy_ev_per_atom": -1.868, "static_dielectric_constant": 5.092, "refractive_index": 1.599, "tauc_gap_ev": 5.031, "bulk_modulus_gpa": 25.539, "shear_modulus_gpa": 15.852, "electronic_dielectric_constant": 2.509, "hse06_gap_between_levels_at_gamma_ev": 4.703, "failures": [], "structure_from_the_learned_potential": {"cubic_cell_side_angstrom": 11.844, "positions_angstrom": {"Ge": [[4.883, 10.874, 4.782], [9.258, 5.769, 3.496], [3.294, 10.552, 9.509], [8.681, 1.046, 7.66], [10.724, 3.65, 4.925], [6.468, 2.709, 6.517], [7.05, 2.773, 1.013], [5.506, 6.07, 9.37], [6.373, 5.868, 6.408], [11.248, 2.498, 7.855], [7.861, 0.846, 10.643], [1.621, 9.806, 11.793], [0.506, 7.486, 1.686], [1.798, 7.993, 9.381], [5.624, 7.901, 3.797], [9.22, 10.245, 6.224], [1.825, 10.666, 5.171], [7.726, 7.938, 1.609], [1.739, 0.596, 7.612], [9.339, 8.618, 8.179], [11.271, 9.086, 4.177], [9.015, 9.851, 11.227], [7.455, 5.672, 11.605], [10.734, 2.766, 10.754], [1.759, 5.356, 4.279], [1.41, 7.78, 6.291], [3.401, 6.032, 2.222], [11.252, 0.098, 0.261], [9.55, 1.756, 2.619]], "O": [[9.454, 6.863, 4.868], [10.491, 10.751, 11.055], [10.398, 9.915, 7.54], [8.564, 0.004, 6.256], [6.589, 4.415, 0.614], [5.893, 11.648, 3.606], [5.566, 6.689, 7.743], [10.658, 4.972, 6.263], [3.254, 4.806, 3.478], [4.695, 11.412, 8.952], [2.121, 6.564, 10.334], [8.031, 6.42, 2.47], [5.695, 4.261, 6.488], [1.84, 11.424, 9.03], [7.693, 0.406, 8.963], [1.005, 7.439, 7.941], [8.9, 8.715, 9.869], [3.233, 11.378, 4.453], [3.384, 5.557, 0.569], [4.858, 9.131, 4.722], [6.811, 8.772, 2.834], [9.101, 4.216, 4.265], [0.821, 11.074, 0.806], [5.429, 11.251, 6.396], [2.244, 6.381, 5.599], [11.111, 3.952, 0.142], [6.094, 6.588, 4.842], [0.826, 9.036, 10.409], [4.225, 4.89, 9.864], [11.786, 7.905, 5.364], [6.226, 2.026, 4.951], [8.971, 8.934, 0.891], [8.048, 5.643, 6.731], [9.968, 7.081, 7.657], [0.527, 4.221, 4.358], [2.331, 9.244, 6.093], [9.144, 2.042, 10.82], [1.801, 8.506, 1.124], [6.627, 1.741, 11.493], [8.129, 2.617, 7.084], [4.539, 7.271, 2.542], [9.185, 5.684, 11.768], [7.801, 11.102, 11.405], [9.798, 9.908, 4.603], [1.099, 2.136, 8.041], [10.279, 1.1, 8.347], [8.723, 2.908, 1.55], [7.102, 5.576, 9.886], [10.885, 2.418, 6.166], [10.966, 3.59, 9.215], [10.217, 0.474, 1.599], [3.346, 0.845, 7.022], [5.653, 1.734, 7.712], [11.823, 1.452, 11.153], [3.189, 10.383, 11.255], [11.101, 8.218, 2.659], [0.916, 11.701, 6.25], [10.545, 5.44, 2.325], [1.632, 6.492, 2.731], [8.239, 0.983, 3.489], [4.707, 7.168, 10.542], [6.855, 7.238, 0.271], [3.2, 8.922, 8.861], [6.117, 2.157, 2.349], [10.818, 2.38, 3.588], [11.666, 6.562, 0.388], [0.733, 10.209, 3.892], [8.095, 9.049, 6.943]], "Si": [[9.559, 6.139, 6.38], [4.804, 0.381, 7.534], [6.647, 1.252, 3.602], [3.551, 6.033, 10.855], [10.567, 5.365, 0.691]]}}, "structure_relaxed_by_dft": {"cubic_cell_side_angstrom": 11.74, "positions_angstrom": {"Ge": [[4.815, 10.795, 4.737], [9.16, 5.694, 3.452], [3.316, 10.43, 9.474], [8.628, 1.043, 7.594], [10.653, 3.582, 4.841], [6.411, 2.714, 6.491], [6.936, 2.803, 0.977], [5.44, 6.02, 9.26], [6.316, 5.856, 6.351], [11.163, 2.514, 7.763], [7.754, 0.848, 10.547], [1.65, 9.727, 0.016], [0.526, 7.393, 1.693], [1.768, 7.891, 9.353], [5.581, 7.848, 3.744], [9.081, 10.151, 6.147], [1.767, 10.614, 5.147], [7.691, 7.907, 1.593], [1.717, 0.587, 7.615], [9.243, 8.531, 8.108], [11.135, 8.984, 4.144], [8.937, 9.773, 11.126], [7.398, 5.674, 11.464], [10.621, 2.761, 10.617], [1.796, 5.283, 4.29], [1.408, 7.725, 6.27], [3.418, 5.922, 2.213], [11.161, 0.106, 0.196], [9.445, 1.764, 2.536]], "O": [[9.367, 6.799, 4.816], [10.408, 10.665, 10.872], [10.284, 9.84, 7.454], [8.462, 0.029, 6.17], [6.471, 4.445, 0.566], [5.808, 11.564, 3.544], [5.493, 6.71, 7.656], [10.595, 4.902, 6.188], [3.309, 4.737, 3.51], [4.725, 11.275, 8.913], [2.074, 6.444, 10.284], [7.942, 6.351, 2.412], [5.617, 4.256, 6.478], [1.845, 11.312, 9.035], [7.637, 0.352, 8.873], [0.96, 7.367, 7.908], [8.786, 8.617, 9.792], [3.172, 11.316, 4.403], [3.362, 5.394, 0.577], [4.773, 9.047, 4.674], [6.789, 8.742, 2.831], [8.996, 4.135, 4.221], [0.815, 11.006, 0.831], [5.424, 11.147, 6.337], [2.273, 6.331, 5.597], [11.043, 3.89, 0.142], [6.065, 6.515, 4.759], [0.817, 8.942, 10.396], [4.181, 4.803, 9.721], [11.69, 7.802, 5.316], [6.157, 2.026, 4.928], [8.971, 8.884, 0.911], [7.983, 5.578, 6.684], [9.907, 7.009, 7.597], [0.587, 4.119, 4.334], [2.31, 9.204, 6.078], [9.005, 2.089, 10.699], [1.836, 8.434, 1.199], [6.498, 1.743, 11.373], [8.076, 2.632, 7.056], [4.542, 7.195, 2.465], [9.13, 5.637, 11.621], [7.714, 11.013, 11.344], [9.639, 9.787, 4.526], [1.12, 2.162, 8.003], [10.226, 1.094, 8.292], [8.615, 2.957, 1.506], [7.056, 5.549, 9.741], [10.789, 2.345, 6.081], [10.829, 3.629, 9.093], [10.058, 0.488, 1.481], [3.323, 0.77, 6.987], [5.605, 1.732, 7.689], [11.729, 1.444, 10.964], [3.231, 10.275, 11.225], [10.985, 8.117, 2.627], [0.851, 11.612, 6.26], [10.474, 5.384, 2.305], [1.65, 6.393, 2.735], [8.147, 0.988, 3.418], [4.656, 7.063, 10.494], [6.838, 7.267, 0.211], [3.186, 8.799, 8.823], [6.019, 2.208, 2.336], [10.748, 2.348, 3.483], [11.601, 6.499, 0.365], [0.675, 10.145, 3.869], [7.976, 8.934, 6.874]], "Si": [[9.494, 6.07, 6.324], [4.798, 0.354, 7.498], [6.56, 1.271, 3.561], [3.512, 5.9, 10.769], [10.499, 5.309, 0.668]]}}, "run_times": ["melt and quench on the learned potential PET-MAD-S 1.6 (with VASP's single points, to correct its pressure), 6 runs (99 to 102 atoms): 10,049 to 11,027 s each on 4 vCPUs (AMD EPYC).", "r²SCAN+rVV10 relaxation in VASP, 6 runs (99 to 102 atoms): 1,121 to 4,394 s each on 16 vCPUs (AMD EPYC).", "r²SCAN response to a field in VASP, 4 runs (99 to 102 atoms): 1,558 to 3,139 s each on 16 vCPUs (AMD EPYC, Intel Xeon).", "r²SCAN+rVV10 force constants in VASP, 4 runs (99 to 102 atoms): 1,219 to 1,923 s each on 16 vCPUs (AMD EPYC, Intel Xeon).", "r²SCAN+rVV10 elastic constants in VASP, 6 runs (99 to 102 atoms): 2,292 to 4,083 s each on 16 vCPUs (AMD EPYC, Intel Xeon).", "HSE06 levels in VASP, 4 runs (99 to 102 atoms): 271 to 436 s each on 16 vCPUs (AMD EPYC, Intel Xeon).", "r²SCAN optical spectrum in VASP, 4 runs (99 to 102 atoms): 1,142 to 1,903 s each on 16 vCPUs (AMD EPYC, Intel Xeon)."]}